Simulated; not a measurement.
{"formula": "Pb8MnFe2F24", "space_group": "P2_1/c", "property": "magnetic ground state among collinear orders", "method": {"name": "r²SCAN+U (U = 1.7 eV on Mn and 2.5 eV on Fe)", "program": "dft", "known_error": "On oxides and halides with a U in our tests, it told rightly whether a magnet has a net moment or is an antiferromagnet in 158 of 184, missed measured ordered moments by 0.3 μB on average, and gave an order to 10 of 11 that really have none. Its competing phases and elements may have used any of our builds. Put on one zero, their energies agreed within 0.13 meV per atom in nine of ten, but about one magnetic run in fifty ended in another state."}, "notes": ["The moments are spins alone, and a site's is that within a sphere whose radius is about 0.4 of its atom's shortest bond.", "A label such as F1 counts that element's sites, in the structure's order.", "The values with spin–orbit coupling rest on a further run, with no atom moved and the spins started along c. All the others leave it out.", "In our tests on five chlorides and bromides, the gap in r²SCAN with a U was up to 1.5 eV too narrow. We have tested no fluoride, whose gap may be several eV too narrow."], "caution": "Some of these results are doubtful; see the notes after them.", "values": {"magnetic_order": "ferrimagnetic", "kind_of_order_is_decided_in_this_method": false, "net_moment_μB_per_formula_unit": 5.0, "magnetisation_T": 0.11, "site_moments_μB": {"Mn": -4.18, "Fe": 4.06, "F1": 0.06, "F2": 0.05, "F5": 0.08, "F7": 0.09, "F9": 0.09, "F10": 0.09}, "with_spin_orbit": {"sizes_of_spin_moments_μB": {"Mn": 4.18, "Fe": 4.06}, "net_spin_moment_μB_per_formula_unit": 5.0}, "without_it_on_the_same_k_points": {"sizes_of_spin_moments_μB": {"Mn": 4.18, "Fe": 4.06}, "net_spin_moment_μB_per_formula_unit": 5.0}, "list_of_orders": [{"order": "spins opposed in all of the Fe–Mn pairs at 3.95 Å, all of the Fe–Fe pairs at 4.55 Å and none at 8.81 Å", "energy_meV_per_magnetic_atom": -44}, {"order": "spins opposed in all of the Fe–Mn pairs at 3.95 Å, all of the Fe–Fe pairs at 4.55 Å and all at 8.81 Å", "energy_meV_per_magnetic_atom": -44}, {"order": "the ground state's order (spins opposed in all of the Fe–Mn pairs at 3.95 Å, none of the Fe–Fe pairs at 4.55 Å and none at 8.81 Å)", "energy_meV_per_magnetic_atom": -44}, {"order": "parallel spins", "energy_meV_per_magnetic_atom": 0}]}, "structure": {"cell": {"a": 9.394, "b": 5.63, "c": 20.142, "beta": 104.83}, "sites": [["Pb", "4e", 0.0969, -0.001, 0.8217], ["Pb", "4e", 0.1737, 0.0257, 0.6316], ["Pb", "4e", 0.3593, 0.5255, 0.7759], ["Pb", "4e", 0.439, 0.5029, 0.5878], ["Mn", "2a", 0, 0, 0], ["Fe", "4e", 0.2526, 0.5013, 0.9538], ["F", "4e", 0.1087, 0.6856, 0.9869], ["F", "4e", 0.1288, 0.2164, 0.9508], ["F", "4e", 0.1263, 0.7415, 0.2266], ["F", "4e", 0.1305, 0.246, 0.2282], ["F", "4e", 0.1355, 0.5708, 0.8603], ["F", "4e", 0.1402, 0.0577, 0.0959], ["F", "4e", 0.3427, 0.0713, 0.5491], ["F", "4e", 0.3564, 0.561, 0.321], ["F", "4e", 0.3687, 0.7125, 0.457], ["F", "4e", 0.3782, 0.1818, 0.4114], ["F", "4e", 0.3892, 0.2396, 0.6836], ["F", "4e", 0.3915, 0.7485, 0.1806]], "relaxed_in": "r²SCAN+U (U = 1.7 eV on Mn and 2.5 eV on Fe)", "starting_structure": "a measured one from the Crystallography Open Database"}, "ground_state": {"method": "r²SCAN+U", "program": "dft", "energy_above_hull_meV_per_atom": 0}, "notes_on_the_results": {"notes": ["By their coarse meshes of k-points, the list's energies can be several meV off.", "The magnetic order is undecided, since the lowest states are too close to rank with confidence. One of them has opposed spins and no net moment, and the values are for another. Spins are opposed in all of the Fe–Mn pairs at 3.94 Å and in none of the Fe–Fe pairs at 4.54 Å. The pairs that F bridges at over 140° are Fe–F–Mn at 3.94 Å (148 to 154°), all opposed.", "This is the lowest state found from 18 collinear starts. The list's distances and energies, per Mn or Fe atom, are from rougher runs with fewer k-points, on the structure relaxed from parallel spins. With the two compared states relaxed and with the full k-points, this state lies 48 meV per Mn or Fe atom below parallel spins. The order that is lowest in the list has no final run to set against this one, so the pattern of the opposed spins is in doubt. The list leaves out further states, from −44 up."]}}